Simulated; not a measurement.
{"formula": "Y2NiIr2", "space_group": "C2/c", "property": "Bader charges", "method": {"name": "r²SCAN, with Bader's analysis of the density", "program": "our DFT code", "known_error": "In our tests on over 100 crystals, our DFT code's and VASP's mean charges of an element differed by 0.01 e in the median, and by about 0.3 e at most, in perchlorates, where our DFT code's match a calculation with all the electrons."}, "notes": ["A Bader charge is not an oxidation state: in a salt it's usually smaller, and in an alloy it also counts how the atoms share the space.", "Our own script averages the atoms' charges, and gives any maximum of the density on a bond between two like atoms of a non-metal or metalloid to those atoms.", "Electrons between the atoms, as in an electride, count as an atom's unless the density has a maximum there.", "The values leave out spin–orbit coupling."], "values": {"mean_charges_e": {"Y": 1.68, "Ni": -0.38, "Ir": -1.49}, "mean_basin_volumes_Å3": {"Y": 15.0, "Ni": 16.8, "Ir": 24.5}}, "structure": {"cell": {"a": 9.45, "b": 5.348, "c": 7.846, "beta": 104.81}, "sites": [["Y", "8f", 0.1485, 0.139, 0.1514], ["Ni", "4e", 0, 0.6439, 0.25], ["Ir", "8f", 0.1307, 0.3678, 0.504]], "relaxed_in": "r²SCAN", "starting_structure": "a calculated one from the Alexandria database"}, "ground_state": {"method": "r²SCAN", "program": "our DFT code", "energy_above_hull_meV_per_atom": 86, "magnetic_order": "none"}, "run_times": {"this_property": ["Our DFT code, r²SCAN single point with Bader charges (10 atoms, 486 k-points): 25 s on 16 vCPUs (Intel Xeon)."]}}